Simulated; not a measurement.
{"formula": "CaIrGaSn", "space_group": "Cmc2_1", "property": "Bader charges", "method": {"name": "r²SCAN, with Bader's analysis of the density", "program": "our DFT code", "known_error": "In our tests on over 100 crystals, our DFT code's and VASP's mean charges of an element differed by 0.01 e in the median, and by about 0.3 e at most, in perchlorates, where our DFT code's match a calculation with all the electrons."}, "notes": ["A Bader charge is not an oxidation state: in a salt it's usually smaller, and in an alloy it also counts how the atoms share the space.", "Our own script averages the atoms' charges, and gives any maximum of the density on a bond between two like atoms of a non-metal or metalloid to those atoms.", "Electrons between the atoms, as in an electride, count as an atom's unless the density has a maximum there.", "The values leave out spin–orbit coupling."], "values": {"mean_charges_e": {"Ca": 1.39, "Ir": -1.61, "Ga": 0.16, "Sn": 0.06}, "mean_basin_volumes_Å3": {"Ca": 13.6, "Ir": 26.3, "Ga": 18.0, "Sn": 24.7}}, "structure": {"cell": {"a": 4.271, "b": 10.607, "c": 7.288}, "sites": [["Ca", "4a", 0, 0.0697, 0], ["Ir", "4a", 0, 0.2114, 0.4776], ["Ga", "4a", 0, 0.3381, 0.7846], ["Sn", "4a", 0, 0.3621, 0.1822]], "relaxed_in": "r²SCAN", "starting_structure": "a calculated one from the Open Quantum Materials Database"}, "ground_state": {"method": "r²SCAN", "program": "our DFT code", "energy_above_hull_meV_per_atom": 13, "magnetic_order": "none"}, "run_times": {"this_property": ["Our DFT code, r²SCAN single point with Bader charges (8 atoms, 540 k-points): 49 s on 4 vCPUs (AMD EPYC)."]}}